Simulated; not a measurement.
{"formula": "La8Cu7O19", "space_group": "C2/c", "property": "relaxed structure and formation energy", "method": {"name": "r²SCAN", "program": "dft", "known_error": "On oxides and halides in our tests, it missed measured formation enthalpies by 0.07 eV per atom and volumes by 1% on average. Its competing phases and elements may have used any of our builds. Put on one zero, their energies agreed within 0.13 meV per atom in nine of ten, but about one magnetic run in fifty ended in another state."}, "notes": ["The hull is built from a list of measured and predicted phases of these elements, in the same method. Most of those were relaxed by a learned potential and then loosely by DFT, which in a few left the potential's cell as it was.", "In our tests the cohesive energies of 22 transition metals missed by 0.4 eV per atom on average, and a compound carries its elements' errors in proportion.", "A label such as La1 counts that element's sites, in the structure's order.", "The formation energy is relative to double hcp La, fcc Cu and O₂ molecules.", "Our list of phases has no other structure of this formula, so none was compared.", "Its gap is called direct or indirect in the zone of the magnetic cell, which is twice as large as the crystal's primitive cell and folds its bands.", "r²SCAN can choose the wrong magnetic order, or give one to a crystal that really has none."], "caution": "Some of these results are doubtful; see the notes after them.", "structure": {"cell": {"a": 13.846, "b": 3.76, "c": 34.525, "beta": 99.69}, "sites": [["La", "8f", 0.0531, 0.0063, 0.4233], ["La", "8f", 0.0635, 0.0302, 0.6824], ["La", "8f", 0.1822, 0.0235, 0.7884], ["La", "8f", 0.1989, 0.4542, 0.1066], ["Cu", "4e", 0, 0.4738, 0.25], ["Cu", "8f", 0.0873, 0.3712, 0.5228], ["Cu", "8f", 0.1202, 0.478, 0.3581], ["Cu", "8f", 0.2347, 0.495, 0.9692], ["O", "4e", 0, 0.9735, 0.25], ["O", "8f", 0.0455, 0.445, 0.1282], ["O", "8f", 0.0487, 0.4736, 0.97], ["O", "8f", 0.062, 0.4758, 0.3036], ["O", "8f", 0.1124, 0.0644, 0.5682], ["O", "8f", 0.1205, 0.0228, 0.8579], ["O", "8f", 0.1623, 0.4628, 0.2306], ["O", "8f", 0.1787, 0.4918, 0.4137], ["O", "8f", 0.2213, 0.0396, 0.6646], ["O", "8f", 0.2364, 0.4944, 0.5276]], "relaxed_in": "r²SCAN", "before_relaxation": {"source": "a calculated one from the Materials Project", "space_group": "C2/c", "cell": {"a": 13.962, "b": 3.785, "c": 34.731, "beta": 99.5}, "sites": [["La", "8f", 0.0526, 0.0098, 0.4237], ["La", "8f", 0.0646, 0.0283, 0.682], ["La", "8f", 0.1832, 0.0221, 0.7886], ["La", "8f", 0.1987, 0.4549, 0.1061], ["Cu", "4e", 0, 0.4736, 0.25], ["Cu", "8f", 0.0874, 0.3638, 0.523], ["Cu", "8f", 0.1195, 0.4786, 0.3579], ["Cu", "8f", 0.2309, 0.494, 0.969], ["O", "4e", 0, 0.9728, 0.25], ["O", "8f", 0.0474, 0.4396, 0.1293], ["O", "8f", 0.0506, 0.4757, 0.9696], ["O", "8f", 0.0622, 0.477, 0.3031], ["O", "8f", 0.1117, 0.063, 0.5698], ["O", "8f", 0.1206, 0.0223, 0.8579], ["O", "8f", 0.1627, 0.4522, 0.2303], ["O", "8f", 0.1779, 0.4935, 0.4131], ["O", "8f", 0.2221, 0.0452, 0.6655], ["O", "8f", 0.2335, 0.4957, 0.5285]]}}, "values": {"formation_energy_eV_per_atom": -2.472, "energy_above_hull_meV_per_atom": 31, "cohesive_energy_eV_per_atom": 5.79, "band_gap_eV": 0.54, "gap_is_direct": false, "least_direct_gap_eV": 0.65, "density_g_per_cm3": 6.97, "volume_Å3_per_atom": 13.03, "magnetic_order": "antiferromagnetic", "kind_of_order_is_decided_in_this_method": true, "net_moment_μB_per_formula_unit": 0.0, "dimensions_of_bonding": 3, "is_polar": false, "nearest_neighbours_Å": {"Cu–O": 1.88, "La–O": 2.35}, "neighbours": {"La1": "9 O at 2.37 to 3.12 Å and 1 Cu at 3.13 Å", "La2 and La3": "9 O at 2.35 to 2.76 Å", "La4": "9 O at 2.37 to 2.87 Å and 2 Cu at 3.11 and 3.15 Å", "Cu1 and Cu3": "6 O (4 at 1.88 to 1.95 and 2 at 2.42 to 2.45 Å)", "Cu2": "4 O at 1.90 to 2.09 Å, 3 Cu (1 at 2.81, 1 at 2.83 and 1 at 3.02 Å) and 1 La at 3.11 Å", "Cu4": "6 O (4 at 1.92 to 2.01 and 2 at 2.58 to 2.67 Å) and 3 Cu (1 at 2.79, 1 at 2.81 and 1 at 2.84 Å)", "O1, O4, O6 and O8": "2 Cu at 1.88 to 1.95 Å (178 to 180° apart) and 4 La at 2.58 to 2.80 Å", "O2 and O9": "5 La at 2.37 to 2.94 Å and 1 Cu at 2.42 to 2.45 Å", "O3": "3 Cu (1 at 1.90, 1 at 1.98 and 1 at 2.58 Å, the nearest two 93° apart) and 2 La at 2.43 and 2.54 Å", "O5": "2 Cu at 1.93 and 2.67 Å and 3 La (1 at 2.37, 1 at 2.44 and 1 at 2.54 Å)", "O7": "5 La (1 at 2.35 and 4 at 2.69 to 2.76 Å) and 1 Cu at 2.45 Å", "O10": "4 Cu (2 at 1.92, 1 at 2.01 and 1 at 2.09 Å) and 2 La at 2.87 and 3.12 Å"}, "shortest_distances_of_other_pairs_Å": {"La–La": 3.71}, "lowest_mixture_of_other_formulas": [{"formula": "La2CuO4", "space_group": "I4/mmm", "share_of_atoms": 0.824, "formation_energy_eV_per_atom": -2.874, "structure_is_from": "the Materials Project"}, {"formula": "CuO", "space_group": "C2/c", "share_of_atoms": 0.176, "formation_energy_eV_per_atom": -0.771, "structure_is_from": "the Materials Project"}], "energy_above_that_mixture_meV_per_atom": 31}, "notes_on_the_results": {"notes": ["DFT reaches this structure both by itself and after a learned potential has taken the relaxation's first steps. No distortion of lower symmetry was looked for, except any that an order of spins or orbitals brings, so the crystal may be unstable against one.", "Through its 9 O, La1 shares faces with 4 La and 4 Cu, edges with 2 La and 1 Cu, and corners with 5 La and 6 Cu. Through their 9 O, La2 and La3 each share faces with 5 La and 4 Cu, edges with 4 La, and corners with 8 La and 1 Cu. Through its 9 O, La4 shares faces with 4 La and 4 Cu, edges with 4 La and 1 Cu, and corners with 5 La and 3 Cu. Through their 6 O, Cu1 and Cu3 each share faces with 8 La, and corners with 2 La and 4 Cu (Cu–O–Cu 178 to 180°). Through its 4 O, Cu2 shares edges with 2 La and 3 Cu, and corners with 5 La and 2 Cu (Cu–O–Cu 114 to 169°). Through its 6 O, Cu4 shares faces with 4 La, edges with 4 Cu, and corners with 3 La and 5 Cu (Cu–O–Cu 114 to 179°).", "The relaxed crystal is itself among the listed phases, one from the Materials Project, and the Materials Project or the COD lists a sample in its space group.", "Without a U, the gap in r²SCAN of a compound with moments on an open d shell can be several times too narrow."]}, "run_times": {"relaxation_and_ground_state": ["The learned potential PET-MAD, first guess at the structure, which DFT may not use (68 atoms): 20 s on 4 vCPUs (AMD EPYC).", "r²SCAN single point, 131 runs: from 30 s (68 atoms, 40 k-points, light settings) to 25 min (68 atoms, 40 k-points, spin-polarised, light settings) on 16 vCPUs, summing to 7.6 h.", "r²SCAN relaxation, 8 runs (spin-polarised): from 91 s (68 atoms, 27 k-points, 5 steps) to 27 min (136 atoms, 30 k-points, 13 steps) on 16 vCPUs, summing to 75 min.", "r²SCAN single point, 20 runs (spin-polarised): from 4.8 min (68 atoms, 20 k-points) to 25 min (68 atoms, 40 k-points, light settings) on 16 vCPUs, summing to 4.7 h.", "r²SCAN single point, 11 runs (68 atoms, 40 k-points, spin-polarised, light settings): 13 to 77 min each on 32 vCPUs, summing to 8.1 h.", "r²SCAN single point, with its SCF unconverged, 7 runs (68 atoms, 40 k-points, spin-polarised, light settings): 25 to 37 min each on 16 vCPUs (AMD EPYC), summing to 3.6 h.", "r²SCAN single point (68 atoms, 20 k-points, spin-polarised): 46 s on 16 vCPUs (AMD EPYC).", "r²SCAN relaxation (68 atoms, 60 k-points, spin-polarised, 7 steps): 3.6 min on 16 vCPUs (AMD EPYC).", "r²SCAN single point with band energies, 3 runs (136 atoms, 30 k-points, spin-polarised): from 8.0 min (bands at 15 k-points) to 16 min (bands at 52 k-points) on 16 vCPUs (AMD EPYC), summing to 40 min.", "Together these used 543 vCPU-hours."]}}